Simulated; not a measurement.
{"formula": "LiCuVO4", "space_group": "Imma", "property": "orbital make-up of the electronic states", "method": {"name": "r²SCAN+U (U = 3 eV on Cu and 1 eV on V), with Löwdin's projections of the states", "program": "our DFT code", "known_error": "In our tests on eleven compounds of Cr to Ni, VASP's U, which acts on other orbitals than our DFT code's, gave the d states 1 to 9 points more of the valence edge, in one made the lowest empty state another band's, and moved the d states' centre up by up to 0.4 eV and the anion's p down by up to 0.6 in the five where those were compared, while another choice of orbitals often changes a share by 10 to 60% of itself."}, "notes": ["Our DFT code projects the states on free atoms' orbitals, made orthogonal by Löwdin's method, and our own script averages over energy, so counts and shares are approximate.", "A shell's centre is the mean energy of the middle 80% of its filled states, over all its element's atoms, and its marks are the means around their 10% and 90% points. Its count includes its share of the bonds, so a formally empty shell has one too.", "What a shell has below the lowest energy that is counted, as in the 2s bands of N, O and F, is left out, so its count can be short.", "Energies are from the valence-band top, and states are counted down to −12 eV. A shell may have gaps between its marks, so its centre is a mean and needn't be a level. Weight in a distant band can pull a mark far out, and the centre too.", "The U lowers the filled states of the shell that it acts on and raises the empty ones, so these figures depend on its size.", "The shares of the highest filled and the lowest empty state are means over any states that are degenerate with them. Those within 0.3 eV can differ, since a flatter band nearby can outweigh that state.", "The rest of the states lies in shells that aren't named, such as most elements' outer s, or in no orbital, as between the atoms. Most metals' empty p shells aren't projected on, so their neighbours' counts and shares take in part of that weight.", "The remaining notes are on the crystal's structure and ground state.", "In our tests on ten oxides and oxychlorides of divalent Cu, the gap in r²SCAN with a U missed measured ones by 0.4 eV on average, and was from 1.0 too narrow to 0.4 too wide.", "r²SCAN+U can choose the wrong magnetic order, or give one to a crystal that really has none."], "caution": "The crystal's structure or ground state is in some doubt; see the notes after the results.", "values": {"filled_shells": {"Cu 3d": {"electrons_per_atom": 9.2, "centre_eV": -3.46, "lower_mark_eV": -5.7, "upper_mark_eV": -1.3}, "V 3d": {"electrons_per_atom": 2.9, "centre_eV": -3.62, "lower_mark_eV": -5.2, "upper_mark_eV": -1.8}, "O 2p": {"electrons_per_atom": 4.9, "centre_eV": -2.89, "lower_mark_eV": -5.1, "upper_mark_eV": -0.9}}, "shares_within_0.3_eV_of_the_valence_band_top_percent": {"O 2p": 69, "Cu 3d": 27, "V 3d": 2, "the rest": 2}, "shares_within_0.3_eV_of_the_conduction_band_bottom_percent": {"Cu 3d": 58, "O 2p": 23, "V 3d": 14, "the rest": 5}, "shares_of_the_highest_filled_state_percent": {"O 2p": 73, "Cu 3d": 25, "the rest": 2}, "shares_of_the_lowest_empty_state_percent": {"Cu 3d": 52, "V 3d": 23, "O 2p": 22, "the rest": 3}}, "structure": {"cell": {"a": 5.759, "b": 5.647, "c": 8.741}, "sites": [["Li", "4a", 0, 0, 0], ["Cu", "4c", 0.25, 0.25, 0.25], ["V", "4e", 0, 0.25, 0.6334], ["O", "8h", 0, 0.0121, 0.2508], ["O", "8i", 0.2359, 0.25, 0.5228]], "relaxed_in": "r²SCAN+U (U = 3 eV on Cu and 1 eV on V)", "starting_structure": "a calculated one from the Materials Project"}, "ground_state": {"method": "r²SCAN+U", "program": "our DFT code", "energy_above_hull_meV_per_atom": 1, "magnetic_order": "antiferromagnetic"}, "notes_on_the_results": {"notes": ["The remaining notes are on the crystal's structure and ground state.", "The crystal's relaxation moved far from the starting structure.", "Learned potentials relaxed some other structures of this formula and put them higher, and DFT didn't calculate them, so one may still be lower.", "The electrons with a U may settle in several states, and this is the lowest that a search found in this cell."]}, "run_times": {"this_property": ["Our DFT code, r²SCAN+U single point with density of states (28 atoms, 5×5×5 k-mesh, 12×12×12 k-mesh for the density of states, spin-polarised): 8.2 min on 16 vCPUs (AMD EPYC)."]}}